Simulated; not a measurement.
{"formula": "BN", "space_group": "R3m", "property": "second-order optical susceptibility", "method": {"name": "r²SCAN perturbation theory to third order, for the electrons at low frequency with the ions held, on the structure from r²SCAN+rVV10", "program": "The DFT code, with our own scripts for the figures over directions", "known_error": "In our tests on 17 crystals with gaps over 1.5 eV in r²SCAN, a main entry was typically 15% from the one measured with infrared light and at worst 3 times it, in NaNO₂, and small entries were far rougher."}, "notes": ["The response has local fields but no excitons, and keeps r²SCAN's own gap, which is about 4.7 eV on its k-mesh, though a mesh can miss the band edges.", "d is half of χ⁽²⁾, in Voigt's notation with x along a and z along c. Symmetry, and Kleinman's at low frequency, gives the entries that aren't listed, and all change sign in the inverted crystal.", "A powder's d is Kurtz and Perry's root mean square over orientations, which ignores phase matching. The largest d is a size, without its sign.", "A direction in square brackets is a lattice vector's.", "The remaining notes are on the crystal's structure and ground state.", "The gap in r²SCAN+rVV10 is typically 20 to 30% too narrow, by our tests."], "structure": {"cell": {"a": 2.5, "c": 9.759}, "sites": [["B", "3a", 0, 0, 0], ["N", "3a", 0, 0, 0.333]], "relaxed_in": "r²SCAN+rVV10", "starting_structure": "a calculated one from the Materials Project"}, "values": {"powder_d_pm_per_V": 10.0, "largest_d_with_pump_and_harmonic_polarised_alike_pm_per_V": 14.4, "light_polarised_for_that_d": "along [1 −1 0]", "d_pm_per_V": {"d22": 14.4, "d33": 3.45, "d31": -0.47}, "refractive_indices_for_light_polarised": {"across c": 2.121, "along c": 1.636}, "miller_ratio_pm_per_V": 0.415}, "measured": ["Measured on BN (phase not stated): refractive index 2.16 (in the basal plane, at 540-3540 GHz).", "Measured on BN (phase not stated): refractive index 2.05 (along c, at 540-3540 GHz).", "Measured on BN (hexagonal, P63/mmc): refractive index 2.2 (at 500 nm, in the basal plane, 300 K).", "Measured on BN (P63/mmc): refractive index 1.5333 (single crystal, at 1000 nm, along c, imaging spectroscopic ellipsometry).", "Measured on BN (hexagonal, P63/mmc): refractive index 2.2 (in the basal plane, nominally at 540-590 nm).", "Measured on BN (P63/mmc): refractive index 1.5364 (single crystal, at 589 nm, along c, imaging spectroscopic ellipsometry)."], "ground_state": {"method": "r²SCAN+rVV10", "program": "dft", "energy_above_hull_meV_per_atom": 0, "magnetic_order": "none"}, "notes_on_the_results": {"notes": ["Miller's ratio is the powder's d over the cube of the mean linear susceptibility. The run bounds its own numerical error at 0.02 pm/V in an entry of d."]}, "run_times": {"this_property": ["r²SCAN DFPT Raman tensors and χ⁽²⁾ with their ground state (2 atoms, 6×6×6 k-mesh, 11×11×11 k-mesh for the density and further k-points of its own for the field's response): 9 s on 16 vCPUs (AMD EPYC)."]}}